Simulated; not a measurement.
{"formula": "IrSe2", "space_group": "Pnma", "property": "the paramagnet's gap, local moments and mass enhancement, from its d electrons' repulsion", "method": {"name": "DFT+DMFT, starting from the crystal as relaxed in r²SCAN", "program": "w2dynamics 1.1.5; Quantum ESPRESSO 7.5; TRIQS 4.0.2", "settings": {"double_counting": "fixed", "kelvin": 600, "anion_u": true}, "run_in": "r²SCAN+DMFT at 600 K with a fixed double counting", "by_quantity": ["band gap: r²SCAN+DMFT at 600 K with a fixed double counting, paramagnetic"], "in_general": "Dynamical mean-field theory solves open d shells' density–density repulsion by quantum Monte Carlo, without magnetic order, spin–orbit coupling or correlations between atoms. It starts from DFT, with a fixed U lowering anions' p levels. U is from linear response (±0.5 eV), and J 70% of the atom's. Gaps are mostly within 1 eV of measurement (Fe₂O₃'s is nearly doubled), γ within about threefold. Some Mott insulators stay metallic. Its bands are r²SCAN's, or PBEsol's if that loop fails, lets a d count run away or loses a high spin. In our tests its gaps on r²SCAN's and PBEsol's bands differed by up to about 0.8 eV, either way. On r²SCAN's its γ was lower in 9 of 10 metals, typically by 15%, and so further below measurement in 8. On r²SCAN's bands over a third of the high-spin oxides of Mn, Fe and Co didn't settle, and so got no values. On PBEsol's, the fluoride MnF₂'s gap is 2 to 4 eV too narrow. Quantum ESPRESSO gives the bands and U. TRIQS gives the orbitals and lattice sums, and w2dynamics the Monte Carlo, which TRIQS repeats. Our own scripts run the loop, fit the self-energy, and derive gaps, masses and γ.", "caveats": ["A broad band may give none, though it holds many states. The gap is found from a self-energy that is continued from imaginary frequencies, so gaps that differ by under about 0.4 eV may differ only by noise.", "Hund's coupling, the double counting and the use of a U on anions were chosen here to suit measured gaps, masses and heat capacities, perhaps including this crystal's."]}, "values": {"paramagnet's_state_by_DMFT_(insulator_semimetal_bad_metal_damped_metal_or_Fermi_liquid)": "insulator", "paramagnet's_gap_by_DMFT_in_eV": 0.7, "magnetic_ions'_share_of_the_states_at_the_poorer_edge_of_the_gap_by_DMFT_taken_as_0_if_there_is_no_gap_or_a_wide_band_sets_it_in_%": 0, "mass_enhancement_by_DMFT": null, "electronic_heat_capacity_coefficient_γ_by_DMFT_per_formula_unit_in_mJ/(mol_K²)": null, "paramagnet's_largest_lasting_local_moment_along_one_axis_by_DMFT_in_μB": 0.0, "largest_instantaneous_local_moment_along_one_axis_by_DMFT_in_μB": 1.24}, "structure": {"cell": {"a": 21.147, "b": 3.762, "c": 5.98}, "sites": [["Ir", "4c", 0.0764, 0.25, 0.0692], ["Ir", "4c", 0.3048, 0.25, 0.057], ["Se", "4c", 0.1223, 0.25, 0.4501], ["Se", "4c", 0.2617, 0.25, 0.6814], ["Se", "4c", 0.3614, 0.25, 0.4264], ["Se", "4c", 0.491, 0.25, 0.7236]], "relaxed_in": "r²SCAN", "starting_structure": "a measured one from the Crystallography Open Database"}, "notes_on_the_results": {"notes": ["DFT+DMFT of the paramagnet at 600 K, by w2dynamics and TRIQS on Quantum ESPRESSO's r²SCAN bands without spin (with a GGA's pseudopotentials). The p levels are lowered by a fixed U, from linear response in other compounds: 3 eV on Se. The d shells have U from linear response in PBEsol and J at 70% of the free atom's: 4.4 and 0.60 eV for Ir1; 4.5 and 0.60 eV for Ir2. Spin–orbit coupling is left out, though in Ir it can decide the state. The double counting is fixed at the bands' own d counts, which holds the shells near those, in place of the density's feedback.", "The paramagnet is an insulator, with a gap of 0.7 eV, where the bands have a gap of 0.6 eV. In their nearest 0.5 eV, the main bodies of states are 22% Ir1 d and 10% Ir2 d on the filled side and 15% Ir1 d and 20% Ir2 d on the empty one.", "Ir1's d shell holds 7.77 electrons with its share of the bonds (7.73 in the bands), and that number fluctuates by ±0.90. Electrons in each orbital, lowest level first: t₂g 1.85; t₂g 1.85; t₂g 1.94; eg 1.03; eg 1.10.", "Ir1's moment is 1.24 μB at any instant, as a root mean square along one axis, and 0.01 μB of that lasts rather than being screened. Its d states peak at about −2.1 and +2.1 eV from the middle of the gap.", "Ir2's d shell holds 7.82 electrons with its share of the bonds (7.79 in the bands), and that number fluctuates by ±0.90. Electrons in each orbital, lowest level first (x lies along a, and z at right angles to a and b): t₂g 1.85; t₂g 1.88; t₂g (dx²−y²) 1.93; eg 1.07; eg 1.09.", "Ir2's moment is 1.23 μB at any instant, as a root mean square along one axis, and 0.00 μB of that lasts rather than being screened. Its d states peak at about −5.7, −2.6 and +1.5 eV from the middle of the gap. Peaks that lie over 1 eV away are rough, and may merge. A broad band may give none, though it holds many states. The gap is found from a self-energy that is continued from imaginary frequencies, so gaps that differ by under about 0.4 eV may differ only by noise."]}, "run_times": {"this_calculation": ["Quantum ESPRESSO, DFPT@PBEsol linear-response Hubbard U with its ground state (24 atoms, 2 perturbed atoms, coarse k- and q-meshes): 98 min on 16 vCPUs (AMD EPYC)."]}}